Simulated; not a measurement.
{"formula": "CaMg2BiAs", "space_group": "P3m1", "property": "band gap", "method": {"name": "HSE06, without phonons or spin–orbit coupling, but for the values that name the coupling", "program": "dft", "known_error": "In our tests on 56 compounds of Tl, Pb or Bi, HSE06 without spin–orbit coupling missed the measured gap by 0.5 eV on average, and was usually too wide."}, "notes": ["The change that spin–orbit coupling makes to the gap is from HSE06 made self-consistent with it.", "The gap with the coupling is the one to compare with measurement.", "In our tests on 16 gaps under 4 eV, HSE06 with the coupling was 0.2 eV narrower than measured on average, and it can be 1 eV narrower in an ionic crystal.", "The remaining notes are on the crystal's structure and ground state.", "The ground state's two gaps alone don't show whether spin–orbit coupling has inverted the bands."], "structure": {"cell": {"a": 4.535, "c": 7.38}, "sites": [["Ca", "1a", 0, 0, 0], ["Mg", "1b", "1/3", "2/3", 0.3395], ["Mg", "1c", "2/3", "1/3", 0.5992], ["Bi", "1b", "1/3", "2/3", 0.7441], ["As", "1c", "2/3", "1/3", 0.2346]], "relaxed_in": "r²SCAN+rVV10", "starting_structure": "a calculated one from the Open Quantum Materials Database"}, "values": {"band_gap_eV": 1.2, "gap_type": "direct", "valence_top_at": "Γ", "conduction_bottom_at": "Γ", "least_direct_gap_eV": 1.2, "band_gap_with_spin_orbit_eV": 0.62, "least_direct_gap_with_spin_orbit_eV": 0.62}, "ground_state": {"method": "r²SCAN+rVV10", "program": "dft", "energy_above_hull_meV_per_atom": 38, "band_gap_eV": 1.13, "band_gap_with_spin_orbit_eV": 0.6, "magnetic_order": "none"}, "run_times": {"this_property": ["HSE06 single point (5 atoms, 144 k-points): 16 s on 16 vCPUs (AMD EPYC).", "HSE06+SOC single point (5 atoms, 144 k-points): 76 s on 16 vCPUs (AMD EPYC).", "Together these used 25 vCPU-minutes."]}}